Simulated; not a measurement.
{"formula": "KMnCl3", "space_group": "Pnma", "property": "magnetic ordering temperature, exchange couplings and magnons", "method": {"name": "r²SCAN+U (U = 1.7 eV on Mn) fit to collinear orders' energies, with a classical Monte Carlo", "program": "The DFT code and UppASD 6.0.2", "known_error": "On oxides and fluorides with a U it was mostly too low, and came within a quarter of the measured ordering temperature for 7 of 9 in our first test but only 1 of 11 in a second, where it gave 0.1 to 2 times the measured one, and it was far too high for a ferromagnetic iodide."}, "notes": ["The couplings are from the energies of collinear orders, with the relaxed crystal held. 15 runs were made, in cells of up to 40 atoms. The k-meshes have 12 to 24 points.", "The magnons are from linear spin-wave theory without anisotropy.", "The Curie–Weiss temperature is much rougher than an ordering temperature, and can have the wrong sign where couplings compete.", "A coupling's neighbours are the number of such pairs that an atom of its first site has, on average.", "With the same couplings, quantum spins S would have mean-field and Curie–Weiss temperatures (S + 1)/S times as large as these classical ones.", "With a U the couplings and magnons may still be too strong. Classical spins order too low, which can hide that in the temperature.", "The remaining notes are on the crystal's structure and ground state.", "In our tests on five chlorides and bromides, the gap in r²SCAN with a U was up to 1.5 eV too narrow.", "r²SCAN+U can choose the wrong magnetic order, or give one to a crystal that really has none."], "caution": "The crystal's structure or ground state is in some doubt; see the notes after the results.", "structure": {"cell": {"a": 7.136, "b": 9.994, "c": 6.98}, "sites": [["K", "4c", 0.0546, 0.25, 0.4852], ["Mn", "4a", 0, 0, 0], ["Cl", "4c", 0.4917, 0.25, 0.5687], ["Cl", "8d", 0.2068, 0.5349, 0.7055]], "relaxed_in": "r²SCAN+U (U = 1.7 eV on Mn)", "starting_structure": "a calculated one from the Materials Project"}, "values": {"neel_temperature_K": 77, "mean_field_temperature_K": 111, "curie_weiss_temperature_K": -131, "model_keeps_the_order": true, "magnon_bandwidth_meV": 11, "fastest_magnon_speed_km_per_s": 5.1, "mean_spins_with_what_they_induce_μB": {"Mn": 5.0}, "chief_couplings": [{"pair": "Mn–Mn", "distance_Å": 4.99, "neighbours": 2, "spins": "opposed", "J_meV": -5.38}, {"pair": "Mn–Mn", "distance_Å": 4.99, "neighbours": 4, "spins": "opposed", "J_meV": -5.13}, {"pair": "Mn–Mn", "distance_Å": 6.98, "neighbours": 2, "spins": "parallel", "J_meV": -0.2}, {"pair": "Mn–Mn", "distance_Å": 7.06, "neighbours": 4, "spins": "parallel", "J_meV": -0.22}, {"pair": "Mn–Mn", "distance_Å": 7.06, "neighbours": 4, "spins": "parallel", "J_meV": -0.21}, {"pair": "Mn–Mn", "distance_Å": 7.14, "neighbours": 2, "spins": "parallel", "J_meV": -0.22}]}, "measured": ["The measured magnetic order is antiferromagnetic, at low temperature (quoted by Pawłowska and Wojciechowski, Materials Science, 2002).", "The measured Néel temperature is about 100 K (quoted by Pawłowska and Wojciechowski, Materials Science, 2002).", "A real order can be non-collinear, or repeat over a longer distance than any of the few arrangements that are calculated.", "Measured on KMnCl3 (phase not stated): Curie-Weiss temperature -74 K (fit between 18 and 300 C, magnetic susceptibility).", "Measured on KMnCl3 (tetragonal): Curie-Weiss temperature -122 K.", "Measured: Néel temperature 102 K (α)."], "ground_state": {"method": "r²SCAN+U", "program": "dft", "energy_above_hull_meV_per_atom": 5, "magnetic_order": "antiferromagnetic"}, "notes_on_the_results": {"notes": ["They are fitted to E = −Σ J e·e over pairs of unit vectors, so a positive J favours parallel spins. There are 7 couplings, out to 8.6 Å, which take in those of longer bonds. Of the couplings, 1 is too small to tell from none, and taken as none. The fit misses the energies by 0.07 meV per spin, where those energies span 31 meV per spin.", "All of one atom's couplings add up to: Mn +28.7 meV. In such a sum each counts as positive where it favours this order. In the model, parallel spins lie 31 meV per spin above this order, with the structure held.", "In the model this order is stable against every small turn, so no spiral, canting or other order lies lower.", "The remaining notes are on the crystal's structure and ground state.", "The crystal lies 5 meV per atom above another structure of this formula, one from the Materials Project in space group Pnma too but with its atoms arranged differently."]}, "run_times": {"this_property": ["r²SCAN+U single point, 4 runs (20 atoms, 24 k-points, spin-polarised): 26 to 29 s each on 4 vCPUs (AMD EPYC), summing to 1.8 min.", "r²SCAN+U single point, 11 runs (40 atoms, spin-polarised): from 11 s to 26 s (both of those: 12 k-points) on 16 vCPUs (AMD EPYC), summing to 3.6 min.", "UppASD, classical Heisenberg Monte Carlo temperature scan with the model's ground state and spin waves (4 spins and 36 couplings per cell, supercells of some thousands of spins): 24 s on 16 vCPUs (AMD EPYC).", "Together these used 71 vCPU-minutes."]}}